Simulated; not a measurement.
{"material": "amorphous Hf₅₄La₄₆ oxynitride with 15% N", "family": "amorphous high-κ oxides", "design": {"base": "Hf", "second": "La", "second_percent": 46, "third": null, "third_percent": 0, "fourth": null, "fourth_percent": 0, "nitrogen": 15}, "nominal_atomic_percent": {"Hf": 20.4, "La": 17.38, "N": 9.33, "O": 52.88}, "method": "The learned potential PET-MAD-S 1.6 cooled 6 melts of about 99 atoms (starting temperature 4300 to 4500 K) at 95 to 300 K/ps, with its pressure corrected to DFT's, to 45% of their starting temperature, and then to 300 K in a few ps. r²SCAN+rVV10 then relaxed each glass's atoms and volume at 0 K. Springs kept the hot anions from pairing. So fast a quench leaves more disorder than a real glass has, and the composition may really crystallise or unmix. VASP then calculated the cells in r²SCAN+rVV10 at one k-point, without spin. A cell counts as relaxed if no force is over 0.15 eV/Å. A learned potential proposes how the ions follow a strain or a field, and directions in which it slides are pinned. That can leave one cell's modulus a fifth too high. The moduli are Voigt's averages, an upper bound. Neighbours are counted within 1.32 times the cation's usual distance to its three nearest anions, and their means are over the cations. The mean bond length averages each kind of bond's median. The formation energy is from the elements' crystals and molecules, whose runs had their own cutoff and k-meshes, with no correction. The electrons' responses are plain r²SCAN's. The spectrum is of independent electrons on a finer mesh, with the empty bands raised by HSE06's shift. Tauc's line is fitted where α is 30,000 to 200,000 per cm, and no gap is given where it ends well below the cells' lowest transitions. The index is at 633 nm, from ε∞ in a finite field, with that spectrum's dispersion.", "check_against_measurements": {"summary": "Against measurements on dense films and bulk glasses of oxides and oxynitrides, this method's mean error, and its root-mean-square error in a change, were: density 1% low and 5% (45 cases); Young's modulus 18% low and 21% (29 cases); index 1% high and 3% (34 cases); dielectric constant κ 3% low and 37% (76 cases); Tauc gap 13% low and 23% (31 cases, and 1 with no value). Over amorphous materials of all sorts, they were 1% high and 2% for 50 bond lengths, and 1% high and 13% for 53 coordination numbers. No formation energy or thermal conductivity was compared.", "properties": {"density": {"bar": "met", "least_change_taken_as_resolved": "12%"}, "Young's modulus": {"bar": "missed, with an error in a change of 21% (23% among films), against a bar of 11% and 64% for predicting no change", "least_change_taken_as_resolved": "26%"}, "refractive index": {"bar": "missed, with an error in a change of 4.1% among films, against a bar of 3.5% and 19% for predicting no change", "least_change_taken_as_resolved": "7%"}, "dielectric constant κ": {"bar": "missed, with an error in a change of 37% (45% among films), against a bar of 15% and 90% for predicting no change", "least_change_taken_as_resolved": "57%"}, "Tauc gap": {"bar": "missed, with an error in a change of 23%, against a bar of 9% and 39% for predicting no change", "least_change_taken_as_resolved": "26%"}, "mean bond length": {"bar": "missed, with an error in a change of 2.7% among films, against a bar of 2% and 22% for predicting no change", "least_change_taken_as_resolved": "4%"}, "mean coordination number": {"bar": "missed, with an error in a change of 13% (15% among films), against a bar of 10% and 69% for predicting no change", "least_change_taken_as_resolved": "17%"}}}, "known_limit": "In the comparison with measurements, five of nine films with much La or Zr had a calculated κ of 1.6 to 1.8 times the measured one, though two of LaLuO₃ had a third too little. So a rise in κ that comes from adding either may not be real.", "density_g_per_cm3": {"mean": 7.909, "standard_error": 0.062, "cells": 6}, "youngs_modulus_gpa": {"mean": 108.703, "standard_error": 3.124, "cells": 6}, "refractive_index": {"mean": 2.169, "standard_error": 0.007, "cells": 4}, "static_dielectric_constant": {"mean": 22.481, "standard_error": 0.303, "cells": 4}, "tauc_gap_ev": {"mean": 4.106, "standard_error": 0.088, "cells": 4}, "mean_coordination": {"mean": 6.317, "standard_error": 0.069, "cells": 6}, "mean_bond_length_angstrom": {"mean": 2.301, "standard_error": 0.007, "cells": 6}, "formation_energy_ev_per_atom": {"mean": -3.418, "standard_error": 0.007, "cells": 6}, "reuss_lower_bound_on_youngs_modulus_gpa": 100.042, "neighbours": {"Hf": {"N": {"number": 1.174, "median_distance_angstrom": 2.093}, "O": {"number": 4.628, "median_distance_angstrom": 2.101}}, "La": {"N": {"number": 0.816, "median_distance_angstrom": 2.537}, "O": {"number": 6.107, "median_distance_angstrom": 2.496}}, "N": {"Hf": {"number": 2.582, "median_distance_angstrom": 2.093}, "La": {"number": 1.527, "median_distance_angstrom": 2.537}}, "O": {"Hf": {"number": 1.783, "median_distance_angstrom": 2.101}, "La": {"number": 2.003, "median_distance_angstrom": 2.496}}}, "spectrum": {"note": "Near and below the gap it includes the defect states that so fast a quench leaves.", "photon_energy_ev": [3.1, 3.6, 4.1, 4.6, 5.1, 5.6, 6.1, 6.6, 7.1], "epsilon_2": [0.0, 0.0, 0.023, 0.38, 1.297, 2.16, 3.001, 3.89, 4.799]}, "notes_on_the_results": {"remarks": ["2 of the 6 melts showed Bragg peaks at first, and ended amorphous only when cooled again, faster.", "Cell 2's response to a field is kept, but is doubtful. ", "HSE06's highest filled and lowest empty levels at Γ, which may be a defect's, lie 4.23, 4.29, 3.75, 4.02 eV apart in the cells. It puts the six levels on each side of the gap 0.91 eV further apart, on average, than r²SCAN does.", "Tauc's line is fitted to the cells' mean r²SCAN spectrum of independent electrons, raised by that much, where α is 30,000 to 200,000 cm⁻¹. α first reaches 10,000 cm⁻¹ at 4.35 eV and 100,000 cm⁻¹ at 5.00 eV.", "The cells' own indices are 2.167, 2.152, 2.169, 2.188, and those cells' mean density is 7.872 g/cm³."]}, "run_times": ["melt and quench on the learned potential PET-MAD-S 1.6 (with VASP's single points, to correct its pressure), 6 runs (98 to 103 atoms): 5,652 to 10,372 s each on 4 vCPUs (AMD EPYC, Intel Xeon).", "r²SCAN+rVV10 relaxation in VASP, 6 runs (98 to 103 atoms): 624 to 3,049 s each on 16 vCPUs (AMD EPYC, Intel Xeon).", "r²SCAN response to a field in VASP, 4 runs (98 to 103 atoms): 2,715 to 4,446 s each on 16 vCPUs (AMD EPYC).", "r²SCAN+rVV10 force constants in VASP, 4 runs (98 to 103 atoms): 1,060 to 1,921 s each on 16 vCPUs (AMD EPYC, Intel Xeon).", "r²SCAN+rVV10 elastic constants in VASP, 6 runs (98 to 103 atoms): 1,641 to 5,587 s each on 16 vCPUs (AMD EPYC, Intel Xeon).", "HSE06 levels in VASP, 4 runs (98 to 103 atoms): 394 to 1,115 s each on 16 vCPUs (AMD EPYC).", "r²SCAN optical spectrum in VASP, 4 runs (98 to 103 atoms): 1,071 to 1,511 s each on 16 vCPUs (AMD EPYC).", "a step, with no result: 8,398 s on 16 vCPUs (AMD EPYC)."]}